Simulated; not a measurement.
{"formula": "CaCuAl", "space_group": "Pnma", "property": "optical response and colour of a metal", "method": {"name": "r²SCAN", "program": "dft", "known_error": "In our tests on 21 metals, its reflectance near 633 nm missed the measured one by 4 percentage points in the median, but by 19 to 28 in copper, TiN and AuAl₂, and in an earlier test by 38 in VN."}, "notes": ["The spectrum is that of independent particles, without local fields or spin–orbit coupling. The free electrons' damping isn't calculated, but taken as 0.1 eV. The transitions between bands are smeared by 0.1 eV, and their lifetimes, which would smooth peaks and dips, are left out.", "A reflectance is a flat surface's at normal incidence, and the colour is that of its mirror reflection in daylight. They and ε are means over polarisations. The film is free-standing and has that mean ε, and the sunlight is AM1.5G. The sphere is far smaller than the wavelength, and a value for a range is a mean over photon energy. The dip is the lowest clear local minimum from 390 to 750 nm, and its place is only rough.", "r²SCAN puts the filled d bands of Cu too high, so any transitions from them begin too low, in a true metal by some tenths of an eV.", "The lowest plasmon is taken as the first energy at which ε₁ rises through zero with an ε₂ under 2, or under 5 if that zero is sharp. The strongest peak of energy loss can lie far higher. Over 8 eV ε₁ often grazes zero, so the plasmon can be many eV wide, and another zero could have counted. Its energy hasn't been tested against measurement."], "values": {"unscreened_plasma_energy_of_free_electrons_eV": 3.63, "least_unscreened_plasma_energy_over_polarisations_eV": 3.33, "polarisation_of_plasmon_and_onset": "along b", "lowest_plasmon_eV": 12.62, "interband_onset_eV": null, "reflectance_percent": {"450 nm": 66, "550 nm": 63, "633 nm": 63, "650 nm": 64}, "permittivity_at_633_nm": {"ε1": -8.1, "ε2": 20}, "dip_in_reflectance": {"wavelength_nm": 550, "reflectance_percent": 63}, "interband_ε2": {"0.5 eV": 33, "0.75 eV": 42, "1 eV": 44, "1.25 eV": 39, "1.5 eV": 35, "2 eV": 20, "3 eV": 8.0, "5 eV": 4.2}, "plasmonic_quality_−ε1/ε2_at_633_nm": 0.4, "colour_CIELAB": {"L*": 84, "a*": 0, "b*": -2, "C*": 2}, "sunlight_absorbed_by_an_opaque_piece_percent": 36, "daylight_through_a_10_nm_film_percent": 22, "width_of_hyperbolic_range_eV": 0.0, "absorption_of_a_small_sphere_in_water_um2_per_um3": {"400 to 700 nm": 18, "700 to 1350 nm": 3.9}, "mean_interband_ε2_from_800_to_2500_nm": 40}, "structure": {"cell": {"a": 7.024, "b": 4.332, "c": 7.774}, "sites": [["Ca", "4c", 0.0286, 0.25, 0.1732], ["Cu", "4c", 0.2888, 0.25, 0.8704], ["Al", "4c", 0.1361, 0.25, 0.5566]], "relaxed_in": "r²SCAN", "starting_structure": "a calculated one from the Alexandria database"}, "ground_state": {"method": "r²SCAN", "program": "dft", "energy_above_hull_meV_per_atom": 5, "magnetic_order": "none"}, "notes_on_the_results": {"notes": ["The free electrons' plasma energy is 3.63 eV (3.3 along a, 3.8 along b and 3.7 along c). The plasmon is given for light polarised along b, where the crystal conducts best. That polarisation's ε₁ first rises through zero at 0.69 eV, but with an ε₂ of 34 that is too damped to count as a plasmon. The lowest zero that is sharp, or has little loss, is the plasmon at 12.62 eV.", "Up to 8 eV, the mean ε₂ of the transitions between bands has a local peak of 45 at 1.0 eV. For light polarised along b, the ε₂ of the transitions between bands is already over 1 at 0.3 eV, the lowest energy that is looked at, so no onset is given. A clear window, in which it stays under 1 just above the plasmon, is looked for only where the plasmon lies under 5 eV.", "At 633 nm, by axis, ε is −14 + 19i along a, −8.0 + 21i along b and −2.2 + 21i along c. Depending on the polarisation, it reflects 70% along a, 63% along b and 56% along c, a contrast of 14 points.", "The absorption of a small sphere of it in water has no strong, clear peak between 0.5 and 5 eV, but rises to 110 μm² per μm³ by 5 eV. The sphere's plasmon needs ε₁ near −3.5 and a small ε₂.", "From 1.08 eV to 1.53 eV, ε₁ is negative for one polarisation and positive for another, and that is the widest of several such stretches. But to count as hyperbolic it has to be larger in size than ε₂ in both, and no such range is 0.05 eV wide. Within that stretch it comes nearest at 1.40 eV, where ε is −11 + 44i along a, 4.2 + 32i along b and −4.9 + 34i along c."]}, "run_times": {"this_property": ["r²SCAN single point with independent-particle optics (12 atoms, 240 k-points, 60-point k-mesh for the optics, 155 bands, k·p interpolation between the k-points): 2.0 min on 4 vCPUs (AMD EPYC)."]}}